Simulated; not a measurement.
{"formula": "SmNiIn", "space_group": "P-62m", "property": "plasma frequency and Fermi velocity", "method": {"name": "r²SCAN", "program": "Our DFT code and BoltzTraP2 26.3.1", "known_error": "In our tests on 28 metals, its plasma frequencies missed the measured ones by 13% in the median and were mostly too high, most of all in the magnets Fe and FeSn, at 1.7 and 2.6 times the measured."}, "notes": ["BoltzTraP2 interpolated the bands from 260 irreducible k-points. The sums over the Fermi surface are at 300 K, without spin–orbit coupling. The plasma frequency is Drude's, unscreened. All electrons are taken to have one mean free path λ, which isn't calculated. Correlations that make electrons heavier are left out.", "The remaining notes are on the crystal's structure and ground state.", "Sm is calculated as trivalent, with its 4f electrons held in the core, so their moment and levels are left out. Its PAW file is pslibrary's, regenerated with an added f projector that was set by agreement with VASP."], "caution": "The crystal's structure or ground state is in some doubt; see the notes after the results.", "structure": {"cell": {"a": 7.445, "c": 3.89}, "sites": [["Sm", "3f", 0.4142, 0, 0], ["Ni", "1a", 0, 0, 0], ["Ni", "2d", "1/3", "2/3", 0.5], ["In", "3g", 0.7519, 0, 0.5]], "relaxed_in": "r²SCAN", "starting_structure": "a calculated one from the Materials Project"}, "values": {"plasma_frequency_eV": 3.53, "rms_fermi_velocity_1e5_m_per_s": 3.05, "resistivity_times_mean_free_path_1e-16_ohm_m2": 14.9, "lowest_plasma_frequency_eV": 3.01, "highest_plasma_frequency_eV": 4.39, "resistivity_times_mean_free_path_along_best_axis_1e-16_ohm_m2": 9.48, "resistivity_times_mean_free_path_along_worst_axis_1e-16_ohm_m2": 20.9}, "ground_state": {"method": "r²SCAN", "program": "our DFT code", "energy_above_hull_meV_per_atom": 3, "magnetic_order_without_4f_moments": "none"}, "notes_on_the_results": {"notes": ["The plasma frequency is 3.01 eV in the ab plane and 4.39 along c, with a root mean square of 3.53. On their own k-mesh, these sums have 1.06 states per eV and atom at the Fermi level.", "The resistivity times λ is 20.9 × 10⁻¹⁶ Ω m² in the ab plane and 9.48 along c, with a harmonic mean of 14.9.", "The remaining notes are on the crystal's structure and ground state.", "Learned potentials relaxed some other structures of this formula and put them higher, and DFT didn't calculate them, so one may still be lower."]}, "run_times": {"this_property": ["Our DFT code, r²SCAN single point with band energies, 2 runs (9 atoms, 270 k-points): 33 s (bands at 56 k-points) and 37 s (bands at 108 k-points) on 4 vCPUs (AMD EPYC).", "Our DFT code, r²SCAN single point with band energies, 3 runs (9 atoms, 270 k-points): from 19 s (bands at 260 k-points) to 32 s (bands at 320 k-points) on 16 vCPUs (AMD EPYC), summing to 72 s.", "BoltzTraP2, band interpolation and Boltzmann transport, 3 runs (9 atoms, 6 bands): from 6 s (56 irreducible k-points) to 7 s (260 irreducible k-points) on 4 vCPUs (AMD EPYC), summing to 19 s.", "Together these used 25 vCPU-minutes."]}}